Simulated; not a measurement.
{"formula": "KTcBr6Cl", "space_group": "P1", "property": "relaxed structure and formation energy", "method": {"name": "r²SCAN+rVV10", "program": "dft"}, "notes": ["The hull is built from a list of measured and predicted phases of these elements, in the same method. Most of those were relaxed by a learned potential and then loosely by DFT, which in a few left the potential's cell as it was.", "In our tests the cohesive energies of 22 transition metals missed by 0.4 eV per atom on average, and a compound carries its elements' errors in proportion.", "The density takes Tc's mass number as 98.", "A label such as Br1 counts that element's sites, in the structure's order.", "The formation energy is relative to bcc K, hcp Tc, solid Br₂ and Cl₂ molecules.", "Our list of phases has no other structure of this formula, so none was compared.", "Technetium has no stable isotope, so this crystal is radioactive.", "Its gap is called direct or indirect in the zone of the magnetic cell, which is twice as large as the crystal's primitive cell and folds its bands.", "Without a U, the gap in r²SCAN+rVV10 of a compound with moments on an open d shell can be several times too narrow.", "r²SCAN+rVV10 can choose the wrong magnetic order, or give one to a crystal that really has none."], "caution": "Some of these results are doubtful; see the notes after them.", "structure": {"cell": {"a": 7.138, "b": 6.922, "c": 7.464, "alpha": 65.52, "beta": 81.33, "gamma": 60.01}, "sites": [["K", "1a", 0, 0, 0], ["Tc", "1a", 0.3171, 0.4003, 0.7177], ["Br", "1a", 0.1082, 0.3036, 0.5693], ["Br", "1a", 0.0234, 0.5521, 0.9249], ["Br", "1a", 0.2062, 0.7969, 0.4357], ["Br", "1a", 0.4953, -0.0004, 1.0025], ["Br", "1a", 0.6541, 0.1714, 0.5519], ["Br", "1a", 0.5344, 0.5477, 0.8275], ["Cl", "1a", 0.5924, 0.3603, 0.198]], "relaxed_in": "r²SCAN+rVV10", "before_relaxation": {"source": "a calculated one from the Alexandria database", "space_group": "P1", "cell": {"a": 6.974, "b": 7.434, "c": 7.671, "alpha": 68.68, "beta": 89.06, "gamma": 66.98}, "sites": [["K", "1a", 0, 0, 0], ["Tc", "1a", 0.4012, 0.5247, 0.559], ["Br", "1a", 0.1179, 0.5285, 0.3659], ["Br", "1a", 0.1494, 0.7219, 0.7218], ["Br", "1a", 0.4184, 0.8412, 0.305], ["Br", "1a", 0.4655, 0.1674, 0.8149], ["Br", "1a", 0.6813, 0.265, 0.4319], ["Br", "1a", 0.7119, 0.5317, 0.7398], ["Cl", "1a", 0.6909, 0.4072, 0.0947]]}}, "values": {"formation_energy_eV_per_atom": -0.763, "energy_above_hull_meV_per_atom": 103, "cohesive_energy_eV_per_atom": 2.74, "band_gap_eV": 1.45, "gap_is_direct": false, "least_direct_gap_eV": 1.48, "density_g_per_cm3": 3.73, "volume_Å3_per_atom": 32.22, "magnetic_order": "antiferromagnetic", "kind_of_order_is_decided_in_this_method": true, "net_moment_μB_per_formula_unit": 0.0, "dimensions_of_bonding": 3, "is_polar": true, "nearest_neighbours_Å": {"Br–Cl": 2.41, "Tc–Br": 2.45, "K–Br": 3.21}, "neighbours": {"K": "9 Br at 3.21 to 3.99 Å and 1 Cl at 3.37 Å [3 more Br at 4.71 to 4.78 Å]", "Tc": "6 Br at 2.45 to 2.60 Å [TcBr₆ octahedron, angles 81 to 97°]", "Br1 and Br3": "1 Tc at 2.45 to 2.48 Å and 1 K at 3.21 to 3.26 Å", "Br2": "1 Tc at 2.46 Å and 2 K at 3.29 and 3.71 Å", "Br4": "1 Tc at 2.50 Å and 2 K at 3.54 and 3.60 Å", "Br5": "1 Cl at 2.41 Å, 1 Tc at 2.60 Å (Cl–Br–Tc 111°) and 1 K at 3.87 Å", "Br6": "1 Cl at 2.52 Å, 1 Tc at 2.60 Å (Cl–Br–Tc 110°) and 2 K at 3.42 and 3.99 Å", "Cl": "2 Br at 2.41 and 2.52 Å (179° apart) and 1 K at 3.37 Å"}, "lowest_mixture_of_other_formulas": [{"formula": "K2TcBr6", "space_group": "P2_1/c", "share_of_atoms": 0.333, "formation_energy_eV_per_atom": -1.272, "structure_is_by_analogy": true}, {"formula": "TcBr4", "space_group": "Pbca", "share_of_atoms": 0.278, "formation_energy_eV_per_atom": -0.566, "structure_is_from": "the Materials Project"}, {"formula": "Br2", "share_of_atoms": 0.222}, {"formula": "K2TcCl6", "space_group": "Fm-3m", "share_of_atoms": 0.167, "formation_energy_eV_per_atom": -1.712, "structure_is_from": "the Materials Project"}], "energy_above_that_mixture_meV_per_atom": 103}, "notes_on_the_results": {"notes": ["DFT reaches this structure both by itself and after a learned potential has taken the relaxation's first steps. No distortion of lower symmetry was looked for, except any that an order of spins or orbitals brings, so the crystal may be unstable against one.", "The crystal's relaxation moved far from the starting structure."], "on_the_method": {"known_error": "On compounds with a large volume per atom in our tests, it missed measured formation enthalpies by 0.06 eV per atom and volumes by 1.7% on average. Its competing phases and elements may have used any of our builds. Put on one zero, their energies agreed within 0.13 meV per atom in nine of ten, but about one magnetic run in fifty ended in another state."}}, "run_times": {"relaxation_and_ground_state": ["The learned potential PET-MAD, first guess at the structure, which DFT may not use (9 atoms): 18 s on 4 vCPUs (AMD EPYC).", "r²SCAN+rVV10 single point, 8 runs (9 atoms): from 6 s (3×3×3 k-mesh, light settings) to 11 s (36 k-points, spin-polarised, light settings) on 4 vCPUs (AMD EPYC), summing to 67 s.", "r²SCAN+rVV10 single point, 15 runs (spin-polarised): from 4 s (18 atoms, 12 k-points, light settings) to 47 s (18 atoms, 90 k-points) on 16 vCPUs, summing to 3.0 min.", "r²SCAN+rVV10 relaxation, 4 runs (9 atoms, spin-polarised): from 8 s (3×3×3 k-mesh, 2 steps) to 58 s (144 k-points, 19 steps) on 16 vCPUs, summing to 95 s.", "r²SCAN+rVV10 single point with band energies, 3 runs (18 atoms, 90 k-points, spin-polarised): from 22 s (bands at 15 k-points) to 47 s (bands at 105 k-points) on 16 vCPUs (AMD EPYC), summing to 1.7 min.", "Together these used 1.8 vCPU-hours."]}}